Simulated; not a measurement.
{"formula": "SrBeNpN3", "space_group": "P2_1/m", "property": "orbital make-up of the electronic states", "method": {"name": "r²SCAN, with Löwdin's projections of the states", "program": "our DFT code", "known_error": "In our tests on 61 crystals, our DFT code and VASP agreed within 0.05 eV on a centre and 1 point on a share nine times in ten, but another choice of orbitals often changes a share by 10 to 60% of itself, and typically moves a centre by 0.1 eV, or by 0.3 for an early metal's d and 0.7 for a metal's p."}, "notes": ["Our DFT code projects the states on free atoms' orbitals, made orthogonal by Löwdin's method, and our own script averages over energy, so counts and shares are approximate.", "A shell's centre is the mean energy of the middle 80% of its filled states, over all its element's atoms, and its marks are the means around their 10% and 90% points. Its count includes its share of the bonds, so a formally empty shell has one too.", "What a shell has below the lowest energy that is counted, as in the 2s bands of N, O and F, is left out, so its count can be short.", "Energies are from the valence-band top, and states are counted down to −12 eV. A shell may have gaps between its marks, so its centre is a mean and needn't be a level. Weight in a distant band can pull a mark far out, and the centre too.", "In reality the 5f states of Np are much changed by spin–orbit coupling and by correlation, which are left out, so their figures are only a rough guide.", "The shares of the highest filled and the lowest empty state are means over any states that are degenerate with them. Those within 0.3 eV can differ, since a flatter band nearby can outweigh that state.", "The rest of the states lies in shells that aren't named, such as most elements' outer s, or in no orbital, as between the atoms. Most metals' empty p shells aren't projected on, so their neighbours' counts and shares take in part of that weight.", "The empty d shell of Sr is projected on for the shares, and not for the counts.", "The d shells of Sr and Np are wide enough to take in part of the neighbours' states, so their weight in the filled states can be too high.", "The remaining notes are on the crystal's structure and ground state.", "A partly filled 5f shell has several states in r²SCAN, and a calculation can end in one that is up to 0.1 eV per atom above the lowest, with another gap and another ranking of the magnetic orders.", "The ground state's moments on neptunium are the spins alone, without the orbital moments that spin–orbit coupling brings. The real moments on neptunium, and their order, may be quite different, or they may vanish.", "r²SCAN puts the filled 5f levels of neptunium too high and the empty ones too low, so the real gap may be much wider than r²SCAN's.", "With spin–orbit coupling a gap in r²SCAN is usually too narrow, so it needn't be nearer the real one than the gap without.", "r²SCAN can choose the wrong magnetic order, or give one to a crystal that really has none."], "caution": "The crystal's structure or ground state is in some doubt; see the notes after the results.", "structure": {"cell": {"a": 7.098, "b": 3.444, "c": 7.343, "beta": 104.66}, "sites": [["Sr", "2e", 0.2278, 0.25, 0.1873], ["Be", "2e", 0.6016, 0.25, 0.0649], ["Np", "2e", 0.1696, 0.25, 0.6753], ["N", "2e", 0.469, 0.25, 0.8407], ["N", "2e", 0.8434, 0.25, 0.1242], ["N", "2e", 0.8682, 0.25, 0.5592]], "relaxed_in": "r²SCAN", "starting_structure": "a calculated one from the Alexandria database"}, "values": {"filled_shells": {"Np 6d": {"electrons_per_atom": 1.8, "centre_eV": -3.5, "lower_mark_eV": -5.2, "upper_mark_eV": -1.9}, "Np 5f": {"electrons_per_atom": 3.8, "centre_eV": -1.24, "lower_mark_eV": -3.1, "upper_mark_eV": 0.0}, "N 2p": {"electrons_per_atom": 4.0, "centre_eV": -2.87, "lower_mark_eV": -4.8, "upper_mark_eV": -1.5}}, "shares_within_0.3_eV_of_the_valence_band_top_percent": {"Np 5f": 85, "N 2p": 10, "Sr 4d": 2, "Np 6d": 1, "the rest": 2}, "shares_within_0.3_eV_of_the_conduction_band_bottom_percent": {"Np 5f": 80, "N 2p": 6, "Np 6d": 5, "Sr 4d": 5, "the rest": 4}, "shares_of_the_highest_filled_state_percent": {"Np 5f": 91, "N 2p": 7, "Np 6d": 2}, "shares_of_the_lowest_empty_state_percent": {"Np 5f": 55, "Sr 4d": 15, "N 2p": 9, "Np 6d": 4, "the rest": 17}}, "ground_state": {"method": "r²SCAN", "program": "our DFT code", "energy_above_hull_meV_per_atom": null, "magnetic_order": "antiferromagnetic", "kind_of_order_is_decided_in_this_method": false}, "notes_on_the_results": {"notes": ["The remaining notes are on the crystal's structure and ground state.", "Against the structure on which the magnetic orders were first compared, the lowest one's relaxation strains the crystal by up to 1.4% and shifts atoms by up to 0.10 Å.", "A run with spin–orbit coupling can settle in several states, so it was started both afresh and from the saved density of a run without the coupling. The start from the density gives the values with the coupling, since it ended 50 meV per Np atom below the fresh start, which had a gap of 0.28 eV. These starts can't rule out a still lower state. Each run that read the density was on our DFT code, and its time includes a repeat of the run that saved it."]}, "run_times": {"this_property": ["Our DFT code, r²SCAN single point with density of states, 2 runs (12 atoms, 180 k-points, 1,024-point k-mesh for the density of states, spin-polarised): 2.8 to 3.5 min each on 16 vCPUs (Intel Xeon).", "Of these, the runs added for the analysis of the shells (methods run: r²SCAN) used 44 vCPU-minutes.", "Of these, the runs added for the analysis of the band edges (methods run: r²SCAN) used 57 vCPU-minutes.", "A calculation may also rest on runs that weren't added for it."]}}